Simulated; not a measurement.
{"formula": "YNiGa2", "space_group": "Cmcm", "property": "Bader charges", "method": {"name": "r²SCAN, with Bader's analysis of the density", "program": "our DFT code", "known_error": "In our tests on over 100 crystals, our DFT code's and VASP's mean charges of an element differed by 0.01 e in the median, and by about 0.3 e at most, in perchlorates, where our DFT code's match a calculation with all the electrons."}, "notes": ["A Bader charge is not an oxidation state: in a salt it's usually smaller, and in an alloy it also counts how the atoms share the space.", "Our own script averages the atoms' charges, and gives any maximum of the density on a bond between two like atoms of a non-metal or metalloid to those atoms.", "Electrons between the atoms, as in an electride, count as an atom's unless the density has a maximum there.", "The remaining notes are on the crystal's structure and ground state.", "A real form can lie above another if it is made at high pressure or temperature. DFT can also misrank two forms, as r²SCAN puts rutile above anatase, and hcp Co above bcc."], "structure": {"cell": {"a": 4.063, "b": 10.183, "c": 6.628}, "sites": [["Y", "4c", 0, 0.0684, 0.25], ["Ni", "4c", 0, 0.7879, 0.25], ["Ga", "8f", 0, 0.3504, 0.0551]], "relaxed_in": "r²SCAN", "starting_structure": "a measured one from the Crystallography Open Database"}, "values": {"mean_charges_e": {"Y": 1.63, "Ni": -0.88, "Ga": -0.38}, "mean_basin_volumes_Å3": {"Y": 15.5, "Ni": 16.1, "Ga": 18.5}}, "ground_state": {"method": "r²SCAN", "program": "our DFT code", "energy_above_hull_meV_per_atom": 14, "magnetic_order": "none"}, "notes_on_the_results": {"notes": ["The remaining notes are on the crystal's structure and ground state.", "The crystal lies 14 meV per atom above another structure of this formula, one built by analogy with a form of SmNiGa₂, in space group Cmmm."]}, "run_times": {"this_property": ["Our DFT code, r²SCAN single point with Bader charges (8 atoms, 640 k-points): 38 s on 4 vCPUs (Intel Xeon)."]}}